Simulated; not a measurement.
{"formula": "PbSbO2Cl", "space_group": "Cmcm", "property": "band gap under pressure", "method": {"name": "r²SCAN, from cells of slightly less and more volume with the shape and atoms relaxed, at 0 K", "program": "dft", "known_error": "In our tests of r²SCAN on nine mostly stiff crystals without moments, the gap's dE/d ln V was on average 1.0 eV from the measured one and its dE/dP 7 meV per GPa, though a soft crystal's error per GPa can be many times that."}, "notes": ["The slopes leave out spin–orbit coupling, which can change them.", "The remaining notes are on the crystal's structure and ground state.", "The gap in r²SCAN is typically 20 to 30% too narrow, by our tests.", "With spin–orbit coupling a gap in r²SCAN is usually too narrow, so it needn't be nearer the real one than the gap without."], "structure": {"cell": {"a": 5.632, "b": 12.356, "c": 5.457}, "sites": [["Pb", "4c", 0, 0.1178, 0.25], ["Sb", "4c", 0, 0.4215, 0.25], ["O", "8e", 0.2741, 0, 0], ["Cl", "4c", 0, 0.7569, 0.25]], "relaxed_in": "r²SCAN", "starting_structure": "a measured one from the Crystallography Open Database"}, "values": {"gap_slope_with_pressure_meV_per_GPa": -28.6, "gap_slope_with_log_volume_eV": 1.46, "least_direct_gap_slope_with_log_volume_eV": 1.46, "hydrostatic_bulk_modulus_GPa": 51.3}, "ground_state": {"method": "r²SCAN", "program": "dft", "energy_above_hull_meV_per_atom": 0, "band_gap_eV": 2.36, "band_gap_with_spin_orbit_eV": 2.2, "magnetic_order": "none"}, "notes_on_the_results": {"notes": ["With 2% less and more volume (steps of 0.02 in ln V), and the shape and atoms relaxed, the pressure changes by +1.09 and −0.96 GPa, which is a bulk modulus of 51.3 GPa. Each 1% of volume changes a by 0.22%, b by 0.66% and c by 0.12%.", "The r²SCAN gap changes by −30 meV when squeezed and by +29 meV when stretched, so dE/d ln V is 1.46 eV and dE/dP is −28.6 meV per GPa.", "The gap stays direct, so the least direct gap has nearly the same slope."]}, "run_times": {"this_property": ["r²SCAN relaxation in a fixed cell, 6 runs (10 atoms, 200 k-points): from 7 s (1 step) to 13 s (4 steps) on 16 vCPUs (AMD EPYC), summing to 58 s.", "r²SCAN single point with band energies, 3 runs (10 atoms, 48 k-points, bands at 46 k-points): 13 s each on 4 vCPUs (AMD EPYC), summing to 39 s.", "Together these used 18 vCPU-minutes."]}}